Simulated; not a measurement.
{"material": "an amorphous solid of 50.0% As, 50.0% Se by atoms", "nominal_atomic_percent": {"As": 50.0, "Se": 50.0}, "how_its_cells_were_made": "A learned potential (a NEP) cooled 6 melts of about 100 atoms (starting temperature 1200 K) at 0.7 K/ps, under 0.3 GPa, and another, PET-MAD, annealed them. VASP, in r²SCAN+rVV10 without spin, then relaxed each glass's atoms and volume at 0 K. The melts were cooled under a load, which was chosen to bring six trial glasses near their measured densities. So fast a quench leaves more disorder than a real glass has, and the composition may really crystallise or unmix.", "cell": "Number 3 of 6. One cell's values scatter about the glass's.", "atoms_in_the_cell": {"As": 50, "Se": 50}, "structure": {"method": "A learned potential's quench, last relaxed in r²SCAN+rVV10 by our DFT code.", "cubic_cell_side_angstrom": 14.202, "positions_angstrom": {"As": [[6.73, 4.13, 11.4], [3.76, 10.47, 11.6], [6.69, 4.29, 6.09], [5.98, 4.74, 8.41], [13.55, 7.67, 10.28], [10.07, 3.67, 5.62], [13.36, 8.75, 6.76], [1.61, 13.81, 3.43], [0.22, 2.7, 10.58], [0.68, 2.12, 0.76], [7.06, 11.72, 7.42], [3.89, 2.0, 8.85], [11.28, 7.49, 6.73], [3.48, 11.53, 5.73], [1.53, 3.76, 12.44], [9.76, 9.9, 14.07], [2.91, 1.76, 3.43], [12.2, 3.03, 2.92], [13.98, 12.32, 5.93], [9.92, 2.2, 11.56], [8.49, 0.64, 5.01], [11.84, 2.17, 13.17], [5.14, 8.44, 11.89], [2.36, 12.43, 0.28], [8.75, 12.69, 2.13], [5.06, 5.86, 5.09], [11.72, 9.32, 3.48], [6.61, 7.19, 8.69], [13.22, 10.94, 0.85], [3.69, 7.03, 13.37], [6.33, 5.35, 1.55], [9.93, 6.46, 9.96], [8.76, 5.71, 6.16], [12.02, 4.83, 4.68], [5.63, 2.05, 12.3], [10.88, 6.23, 2.99], [4.42, 4.74, 2.98], [1.18, 6.99, 11.81], [8.4, 9.62, 6.92], [1.18, 5.57, 5.82], [9.18, 10.95, 10.68], [1.42, 9.95, 12.27], [6.04, 0.84, 8.68], [10.5, 13.12, 7.01], [12.71, 4.89, 8.04], [3.98, 8.21, 1.31], [5.14, 8.49, 6.07], [10.89, 6.59, 12.42], [9.25, 0.01, 12.56], [6.28, 1.3, 1.97]], "Se": [[2.44, 5.19, 10.73], [7.83, 7.31, 10.76], [14.09, 0.06, 1.76], [10.44, 13.02, 10.82], [5.0, 0.59, 3.9], [12.26, 8.53, 12.15], [13.21, 0.91, 11.63], [11.06, 3.16, 7.73], [4.45, 7.71, 9.7], [0.11, 5.55, 13.37], [13.81, 8.55, 4.41], [12.74, 4.37, 10.46], [6.99, 11.52, 9.82], [3.38, 9.32, 4.65], [7.86, 3.55, 9.32], [10.87, 0.18, 4.97], [1.09, 12.36, 12.46], [0.55, 0.33, 5.44], [12.52, 8.65, 1.3], [3.48, 1.84, 11.24], [12.14, 11.67, 2.89], [7.68, 12.69, 4.3], [5.01, 5.05, 13.77], [1.03, 7.31, 7.47], [0.27, 3.7, 2.56], [8.48, 10.27, 1.9], [10.94, 4.42, 1.37], [6.78, 13.41, 0.89], [6.56, 0.29, 11.01], [12.72, 13.01, 7.89], [10.65, 8.45, 8.83], [8.63, 6.33, 3.84], [0.52, 9.78, 10.02], [10.97, 0.25, 0.12], [4.86, 10.71, 7.61], [0.41, 3.67, 7.09], [7.0, 9.36, 4.89], [1.32, 10.57, 1.5], [2.81, 6.41, 2.47], [3.95, 13.86, 8.3], [10.43, 10.77, 6.23], [8.0, 10.93, 12.78], [8.54, 3.65, 12.95], [9.15, 7.54, 13.85], [4.4, 11.3, 13.76], [6.24, 7.7, 1.8], [3.39, 4.84, 6.51], [1.61, 11.37, 7.24], [8.39, 1.92, 2.95], [3.06, 1.94, 1.04]]}}, "density": {"method": "The volume that VASP's r²SCAN+rVV10 gave after the learned potential's quench.", "known_error": "It was about 4% under the measured density in 32 chalcogenide glasses and films.", "g_per_cm3": 4.46}, "thermal_conductivity": {"method": "Calculated by the harmonic theory of Allen and Feldman, in r²SCAN+rVV10 without spin, by our plane-wave PAW DFT code. That relaxed the cell's atoms again at its volume, to 0.003 eV/Å, and found its force constants by perturbation theory, at 300 eV and Γ. They were interpolated to 4×4×4 wavevectors, with the long-ranged forces of the Born charges. A mode's diffusivity sums its couplings to the others by the heat flux, and we gave that sum's delta function a Gaussian's standard deviation of 0.39 meV, which is four spacings of the lower half of the modes. The modes have Bose–Einstein statistics, and the structure is frozen at every temperature. Anharmonicity, the long free paths of sound waves, any electrons' heat and a film's interfaces are left out.", "known_error": "It usually reads low, and it failed its check on changes. For about 35 chalcogenide glasses and films at room temperature, it gave a median of about 0.75 of the measured value, and 0.6 to 1.15 for eight in ten. Most bulk selenides read about 0.7, as did Ge₂Sb₂Te₅, the best-measured film, while one laboratory's films and two Te-rich glasses mostly read high. It followed the changes among bulk Ge–Ga–Se glasses, but among like tellurides it did worse than assuming none. Other temperatures are unchecked, and many such glasses soften or crystallise below 600 K.", "at_300_k_w_per_m_k": 0.156, "along_x_y_and_z_at_300_k_w_per_m_k": [0.202, 0.121, 0.146], "by_temperature_w_per_m_k": {"100 K": 0.139, "150 K": 0.148, "200 K": 0.153, "250 K": 0.155, "300 K": 0.156, "400 K": 0.158, "500 K": 0.158, "600 K": 0.159}}, "dielectric_response": {"method": "Perturbation theory in r²SCAN+rVV10 by our DFT code, on one shifted k-point, with the ions' part from the harmonic modes at Γ. One soft mode can dominate that part in a cell.", "known_error": "These weren't checked against measurements, and defect levels in a quenched cell's gap can inflate them. In 99 chalcogenide cells the electronic constant was a median 6% above that of a method in VASP, and the static one 9%. In this cell, the program warned that the k-points may be too few for this response.", "electronic_dielectric_constant": 9.06, "static_dielectric_constant": 12.5, "mean_born_charges_e": {"As": 1.19, "Se": -1.19}}, "run_times": ["r²SCAN+rVV10 relaxation, perturbation theory with a field and Allen–Feldman sums in our DFT code (100 atoms): 1,094 s on 16 vCPUs (AMD EPYC)."]}